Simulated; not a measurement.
{"fragment": "CH3N(C)CH2CH2NCH2", "formula": "C5H9N2", "face": "NiAl(110)", "about": "Part of a network of reactions for the thermal atomic layer deposition of NiAl on itself. The slab was cut from the crystal at rev-vdW-DF2's lattice (a = 2.881 Å), and is 6.2 Å thick, with its lowest 50% of atoms held and Al and Ni outermost. In rev-vdW-DF2 it had the lowest surface energy of 8 endings of 5 low-index faces that aren't polar, each in its smallest cell, at chemical potentials midway between those of the film's equilibria with its two neighbouring solids. In rev-vdW-DF2's tests of this slab with Cl, CO and an adatom, a finer k-mesh than the energies' moved an energy of adsorption by up to 0.02 eV (1.2%), a wider cell (where the site was the same) by 0.01 eV (1.1%), and more held layers by 0.04 eV (2.9%), where the percentages are of those energies' mean size.", "method": "Plane-wave PAW DFT. rev-vdW-DF2 made the structures and vibrations, from starts that learned potentials proposed, and r²SCAN+rVV10, optB88-vdW and RPBE are single points on those structures. optB88-vdW is close kin to rev-vdW-DF2, so their agreement shows little, and RPBE has no dispersion, so it binds large fragments too weakly. A star marks what is adsorbed. Each fragment is alone in its cell on a clean face, where a film that grows is crowded and rough. Energies are electronic, with no zero-point energy unless they say so. The slab is Al32Ni32, with its lowest 32 atoms held, in a cell of 0.94 nm² by 22.5 Å, with a dipole correction. Its k-mesh is 2×2 shifted for structures and 3×3 for energies, which are extrapolated from a Gaussian smearing of 0.2 eV. Each energy had a search for lower electronic states. rev-vdW-DF2's also tested for a magnet, and the other methods have spin only where it found one. Free molecules and solids were relaxed in rev-vdW-DF2 too, in cells and meshes of their own, and each method has one cutoff for them and the slab. Atoms count as bonded within 1.22 times the sum of their covalent radii plus 0.1 Å, and hollows of different stacking aren't told apart. Wavenumbers are with the slab held still, so by the reduced mass the stretch of a bond to one of its atoms is too low, by up to about half where that atom is much the lighter.", "search": "The learned potential PET-MAD relaxed 112 starts, which were made by docking it at random sites. It then tried 96 changes to the lowest. Another learned potential relaxed 144 more starts. DFT relaxed 5 of the proposed structures.", "known_errors": ["Against 9 binding energies of H, O and small molecules on Ru, Rh and Ir, derived from measurements, the mean absolute error was 0.33 eV (29% of the mean size) in rev-vdW-DF2, 0.49 (43%) in r²SCAN+rVV10, 0.33 (29%) in optB88-vdW and 0.29 (25%) in RPBE. In rev-vdW-DF2, all of them were too strong. RPBE's error is mostly that of NH₃ and two alkanes, which it binds too weakly or not at all. In rev-vdW-DF2, 7 differences between them of over 0.2 eV (0.61 on average) were 25% off, and 100% had the right sign. So rev-vdW-DF2 missed our pass mark (0.2 eV and 25%, with differences under 50% off and 85% right in sign). Trends between faces are barely tested. No measured case had a halogen, a precursor or a large ligand, or was on Mo or a compound.", "A random 75 early fragments were searched again, about three times as hard and from another seed. In rev-vdW-DF2 that found a state over 0.1 eV lower (3% of a mean formation energy) in 6 of them, by at most 0.8 eV. The larger ones among them had had about 50 to 65 starts on PET-MAD, where later ones have 112."], "first_starts_that_became_something_else_on_PET-MAD": {"cyclo[CH2CH2N(CH2)CN(CH3)]*": 5, "cyclo[CCH2NCH2CH2N(CH3)]*": 2, "CH3N(CH)CH2CH2NCH*": 1, "CH3N(C)CH2CH2NCH* + H*": 1}, "formation_energy_eV": {"reaction": "5 CH4(g) + 2 NH3(g) → CH3N(C)CH2CH2NCH2* + 8.5 H2(g)", "rev-vdW-DF2": 5.9, "r²SCAN+rVV10": 6.46, "optB88-vdW": 5.86, "RPBE": 8.48, "range": "2.62 eV, 39% of their mean size (0.60 eV without RPBE)", "signs": "agree"}, "in_rev-vdW-DF2": {"bonded": "C to 2 Al and 2 Ni; N to 1 Al and 1 Ni; C to 1 Ni", "bonds_to_the_slab_Å": {"C1–Ni(s)": [1.92, 1.94], "C1–Al(s)": [2.17, 2.45], "N13–Al(s)": [1.91], "N13–Ni(s)": [2.04], "C14–Ni(s)": [1.99]}, "own_bonds_Å": {"C1–N2": 1.36, "N2–C3": 1.46, "N2–C7": 1.46, "C7–C10": 1.54, "C10–N13": 1.46, "N13–C14": 1.47}, "bader_charge_e": -1.69, "bader_charges_e": {"C1": -0.49, "N2": -1.07, "C3": 0.32, "C7": 0.34, "C10": 0.33, "N13": -1.28, "C14": 0.1}, "work_function_eV": {"clean": 4.89, "with_it": 3.59}, "d_band_centre_of_the_bonded_atoms_when_clean_eV": -1.53, "largest_move_of_a_slab_atom_Å": 0.44, "wavenumbers_cm-1": "77 115 139 158 183 200 253 273 278 352 372 468 471 545 590 650 666 801 868 901 986 1016 1041 1061 1080 1097 1134 1154 1226 1239 1287 1311 1328 1394 1416 1419 1423 1427 1443 2844 2878 2890 2902 2912 2940 2973 2998 3022", "poses_and_their_eV_above_it_on_the_structures_mesh": [["C to 2 Al and 2 Ni; N to 2 Al; C to 1 Ni", -0.01], ["C to 2 Al and 2 Ni; N to 1 Al and 1 Ni; C to 1 Ni", 0.0], ["C to 1 Al and 2 Ni; N to 1 Al and 1 Ni; C to 1 Al and 1 Ni", 0.02], ["C to 2 Al and 2 Ni; N to 1 Al and 1 Ni; C to 1 Al and 1 Ni", 0.12]], "structure_Å": "C1 0.00 0.00 1.09; N2 -0.12 0.02 2.45; C3 -1.18 -0.72 3.13; H4 -2.13 -0.14 3.13; H5 -0.88 -0.93 4.16; H6 -1.36 -1.66 2.59; C7 0.53 1.07 3.23; H8 1.62 1.04 3.04; H9 0.36 0.88 4.29; C10 -0.01 2.46 2.82; H11 -1.11 2.40 2.69; H12 0.20 3.19 3.62; N13 0.60 2.92 1.58; C14 1.90 3.58 1.76; H15 2.59 2.98 2.39; H16 1.77 4.56 2.27; Al(s) -1.77 1.24 -0.06; Al(s) 1.59 -1.03 0.02; Ni(s) 0.91 1.46 0.19; Ni(s) -0.99 -1.17 -0.07; Al(s) -0.22 3.74 0.06; Ni(s) 2.56 3.62 -0.12"}, "run_times": ["a search for a fragment's poses with the learned potential PET-MAD (80 atoms): 621 s on 16 vCPUs (AMD EPYC).", "relaxations with a learned potential, and not DFT (80 atoms): 46 s on one shared H100.", "rev-vdW-DF2 relaxation of a slab, 6 runs (64 to 80 atoms): 23 to 230 s each on 16 vCPUs (AMD EPYC, Intel Xeon).", "rev-vdW-DF2 single point on a slab, with a search for lower electronic states, 4 runs (64 to 80 atoms): 11 to 354 s each on 16 vCPUs (AMD EPYC, Intel Xeon).", "r²SCAN+rVV10 single point on a slab, with a search for lower electronic states, 2 runs (64 to 80 atoms): 71 to 187 s each on 16 vCPUs (AMD EPYC, Intel Xeon).", "optB88-vdW single point on a slab, with a search for lower electronic states, 2 runs (64 to 80 atoms): 18 to 54 s each on 16 vCPUs (AMD EPYC, Intel Xeon).", "RPBE single point on a slab, with a search for lower electronic states, 2 runs (64 to 80 atoms): 17 to 20 s each on 16 vCPUs (AMD EPYC).", "rev-vdW-DF2 force constants of an adsorbate by finite differences in the DFT code, 3 runs (80 atoms): 242 to 356 s each on 16 vCPUs (AMD EPYC)."]}